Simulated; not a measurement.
{"formula": "Fe2Co", "space_group": "P-3m1", "property": "orbital make-up of the electronic states", "method": {"name": "r²SCAN, with Löwdin's projections of the states", "program": "our DFT code", "known_error": "In our tests on 61 crystals, our DFT code and VASP agreed within 0.05 eV on a centre and 1 point on a share nine times in ten, but another choice of orbitals often changes a share by 10 to 60% of itself, and typically moves a centre by 0.1 eV, or by 0.3 for an early metal's d and 0.7 for a metal's p."}, "notes": ["Our DFT code projects the states on free atoms' orbitals, made orthogonal by Löwdin's method, and our own script averages over energy, so counts and shares are approximate.", "A shell's centre is the mean energy of the middle 80% of its filled states, over all its element's atoms, and its marks are the means around their 10% and 90% points. Its count includes its share of the bonds, so a formally empty shell has one too.", "Energies are from the Fermi level, and states are counted down to −12 eV. A shell may have gaps between its marks, so its centre is a mean and needn't be a level. Weight in a distant band can pull a mark far out, and the centre too.", "Densities of states are of both spins, and are converged to about 5%, except beside narrow peaks and in dips. Those at the Fermi level are averaged over about 0.1 eV, so beside a steep edge they take in its tail.", "The rest of the states lies in shells that aren't named, such as most elements' outer s, or in no orbital, as between the atoms. Most metals' empty p shells aren't projected on, so their neighbours' counts and shares take in part of that weight.", "The remaining notes are on the crystal's structure and ground state.", "r²SCAN puts the magnetic metals Cr, Fe and Co too low in energy beside many of their compounds, so one that has been made can seem unstable, most of all where that element is among its competing phases.", "r²SCAN can give a metal moments that are too large, or that the real one lacks, and can choose the wrong order."], "structure": {"cell": {"a": 4.01, "c": 4.918}, "sites": [["Fe", "1a", 0, 0, 0], ["Fe", "1b", 0, 0, 0.5], ["Fe", "2d", "1/3", "2/3", 0.1673], ["Co", "2d", "1/3", "2/3", 0.667]], "relaxed_in": "r²SCAN", "starting_structure": "a calculated one from the Alexandria database"}, "values": {"filled_shells": {"Fe 3d": {"electrons_per_atom": 6.7, "centre_eV": -2.72, "lower_mark_eV": -4.8, "upper_mark_eV": -1.0}, "Co 3d": {"electrons_per_atom": 7.8, "centre_eV": -2.64, "lower_mark_eV": -4.7, "upper_mark_eV": -1.2}}, "states_at_the_fermi_level_per_eV_per_atom": 0.39, "mean_states_per_eV_per_atom_in_ranges_from_the_fermi_level": {"−1.5 to 0 eV": 1.03, "−0.3 to 0 eV": 0.36, "0 to 0.3 eV": 0.28, "0 to 1.5 eV": 0.64}, "shares_at_the_fermi_level_percent": {"Fe 3d": 50, "Co 3d": 30, "the rest": 20}, "states_at_the_fermi_level_per_eV_per_atom_of_its_element": {"Fe 3d": 0.29, "Co 3d": 0.35}}, "ground_state": {"method": "r²SCAN", "program": "our DFT code", "energy_above_hull_meV_per_atom": 6, "magnetic_order": "ferromagnetic"}, "notes_on_the_results": {"notes": ["Within 1.5 eV of the Fermi level the density of states, per eV and atom and averaged over about 0.1 eV, is highest (2.09) at the lower end of that range. Within 1.5 eV of the Fermi level it is lowest (0.21) at +0.30 eV."]}, "run_times": {"this_property": ["Our DFT code, r²SCAN single point with density of states (6 atoms, 700 k-points, 5,054-point k-mesh for the density of states, spin-polarised): 26 s on 16 vCPUs (AMD EPYC)."]}}